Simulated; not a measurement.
{"formula": "Ti8AlC4", "space_group": "I4/m", "property": "relaxed structure and formation energy", "method": {"name": "r²SCAN", "program": "dft", "known_error": "On alloys and other crystals with few anions or none in our tests, it missed measured formation enthalpies by 0.05 eV per atom and volumes by 1.5% on average. Its competing phases and elements may have used any of our builds. Put on one zero, their energies agreed within 0.13 meV per atom in nine of ten, but about one magnetic run in fifty ended in another state."}, "notes": ["A learned potential took the relaxation's first steps, and DFT finished it. No distortion of lower symmetry was looked for, except any that an order of spins or orbitals brings, so the crystal may be unstable against one.", "The hull is built from a list of measured and predicted phases of these elements, in the same method. Most of those were relaxed by a learned potential and then loosely by DFT, which in a few left the potential's cell as it was.", "In our tests the cohesive energies of 22 transition metals missed by 0.4 eV per atom on average, and a compound carries its elements' errors in proportion.", "The states at the Fermi level are averaged over about 0.1 eV.", "A label such as Ti1 counts that element's sites, in the structure's order.", "The formation energy is relative to ω-Ti (lower in r²SCAN than its usual form), fcc Al and graphite.", "Our list of phases has no other structure of this formula, so none was compared."], "values": {"formation_energy_eV_per_atom": -0.745, "energy_above_hull_meV_per_atom": 34, "cohesive_energy_eV_per_atom": 6.25, "band_gap_eV": 0.0, "states_at_fermi_level_per_eV_per_atom": 0.59, "unenhanced_sommerfeld_coefficient_mJ_per_K2_per_mol_of_atoms": 1.39, "density_g_per_cm3": 4.36, "volume_Å3_per_atom": 13.43, "magnetic_order": "none", "dimensions_of_bonding": 3, "is_polar": false, "nearest_neighbours_Å": {"Ti–C": 2.09, "Ti–Al": 2.98}, "neighbours": {"Ti1": "3 C (1 at 2.09 and 2 at 2.11 Å) and 12 Ti at 2.86 to 3.47 Å", "Ti2": "3 C (1 at 2.09 and 2 at 2.11 Å), 9 Ti at 2.86 to 3.11 Å and 2 Al at 2.98 Å", "Al": "8 Ti at 2.98 Å and 2 Al at 3.11 Å", "C": "6 Ti (2 at 2.09 and 4 at 2.11 Å) [CTi₆ octahedron, angles 85 to 95°]"}, "lowest_mixture_of_other_formulas": [{"formula": "Ti3C2", "space_group": "Fddd", "share_of_atoms": 0.641, "formation_energy_eV_per_atom": -0.903, "structure_is_from": "Alexandria"}, {"formula": "Ti3AlC", "space_group": "Pm-3m", "share_of_atoms": 0.256, "formation_energy_eV_per_atom": -0.665, "structure_is_from": "the Materials Project"}, {"formula": "Ti3Al", "space_group": "P6_3/mmc", "share_of_atoms": 0.103, "formation_energy_eV_per_atom": -0.296, "structure_is_from": "the Materials Project"}], "energy_above_that_mixture_meV_per_atom": 34}, "structure": {"cell": {"a": 10.59, "c": 3.114}, "sites": [["Ti", "8h", 0.0417, 0.3416, 0], ["Ti", "8h", 0.3113, 0.3517, 0], ["Al", "2a", 0, 0, 0], ["C", "8h", 0.1548, 0.6764, 0]], "relaxed_in": "r²SCAN", "before_relaxation": {"source": "a calculated one from the Alexandria database", "space_group": "I4/m", "cell": {"a": 10.622, "c": 3.121}, "sites": [["Ti", "8h", 0.0418, 0.3416, 0], ["Ti", "8h", 0.3114, 0.352, 0], ["Al", "2a", 0, 0, 0], ["C", "8h", 0.1547, 0.6763, 0]]}}, "notes_on_the_results": {"notes": ["Through its 3 C, Ti1 shares an edge with 1 Ti, and corners with 13 Ti (Ti–C–Ti 88 to 179°). Through its 3 C, Ti2 shares edges with 3 Ti, and corners with 9 Ti (Ti–C–Ti 91 to 179°). That count leaves out Al.", "The relaxed crystal is itself among the listed phases, one from Alexandria.", "No lower state came from starting with parallel or opposed spins."]}, "run_times": {"relaxation_and_ground_state": ["The learned potential PET-MAD, first guess at the structure, which DFT may not use (13 atoms): 11 s on 4 vCPUs (Intel Xeon).", "r²SCAN single point, 11 runs: from 8 s (13 atoms, 192 k-points, light settings) to 63 s (13 atoms, 192 k-points, spin-polarised, light settings) on 4 vCPUs, summing to 4.7 min.", "r²SCAN single point (13 atoms, 625 k-points): 6 s on 16 vCPUs (AMD EPYC).", "r²SCAN relaxation (13 atoms, 324 k-points, 7 steps): 18 s on 4 vCPUs (AMD EPYC 9R45).", "r²SCAN single point with band energies (13 atoms, 324 k-points, bands at 214 k-points): 22 s on 4 vCPUs (AMD EPYC 9R45).", "Together these used 24 vCPU-minutes."]}}